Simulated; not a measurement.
{"series": "SiH2*, on the clean faces of conductors", "what_changes": "the face", "about": "These values are gathered from the members' own records, and the series may have further members that aren't given here. A pair of members is compared in the methods that have both. The methods disagree on it if two put it in opposite orders, each by more than any stated margin, and it's otherwise too close to tell if one is within that margin. Signs are counted likewise. A percentage is null where the mean size is within the margin. Agreement between methods doesn't show that they're right.", "quantities": [{"quantity": "the energy of SiH4(g) → SiH2* + H2(g), in eV", "methods_and_checks": ["Plane-wave PAW DFT. rev-vdW-DF2 made the structures and vibrations, from starts that learned potentials proposed, and r²SCAN+rVV10, optB88-vdW and RPBE are single points on those structures. optB88-vdW is close kin to rev-vdW-DF2, so their agreement shows little, and RPBE has no dispersion, so it binds large fragments too weakly. A star marks what is adsorbed. Each fragment is alone in its cell on a clean face, where a film that grows is crowded and rough. Energies are electronic, with no zero-point energy unless they say so. Against 9 binding energies of H, O and small molecules on Ru, Rh and Ir, derived from measurements, the mean absolute error was 0.33 eV (29% of the mean size) in rev-vdW-DF2, 0.49 (43%) in r²SCAN+rVV10, 0.33 (29%) in optB88-vdW and 0.29 (25%) in RPBE. In rev-vdW-DF2, all of them were too strong. RPBE's error is mostly that of NH₃ and two alkanes, which it binds too weakly or not at all. In rev-vdW-DF2, 7 differences between them of over 0.2 eV (0.61 on average) were 25% off, and 100% had the right sign. So rev-vdW-DF2 missed our pass mark (0.2 eV and 25%, with differences under 50% off and 85% right in sign). Trends between faces are barely tested. No measured case had a halogen, a precursor or a large ligand, or was on Mo or a compound."], "members": [{"member": "C49-TiSi₂(021)", "rev-vdW-DF2": -0.58, "r²SCAN+rVV10": -0.7, "optB88-vdW": -0.46, "RPBE": -0.12}, {"member": "C54-TiSi₂(111)", "rev-vdW-DF2": -0.33, "r²SCAN+rVV10": -0.33, "optB88-vdW": -0.24, "RPBE": 0.03}, {"member": "C54-TiSi₂(131)", "rev-vdW-DF2": -1.27, "r²SCAN+rVV10": -1.4, "optB88-vdW": -1.14, "RPBE": -0.84}, {"member": "Co(0001)", "rev-vdW-DF2": -1.33, "r²SCAN+rVV10": -1.19, "optB88-vdW": -1.17, "RPBE": -0.71}, {"member": "CoSi(100)", "rev-vdW-DF2": -0.95, "r²SCAN+rVV10": -1.18, "optB88-vdW": -0.74, "RPBE": -0.47}, {"member": "CoSi₂(110)", "rev-vdW-DF2": -0.74, "r²SCAN+rVV10": -0.96, "optB88-vdW": -0.57, "RPBE": -0.38}, {"member": "CoSi₂(111)", "rev-vdW-DF2": -0.78, "r²SCAN+rVV10": -0.97, "optB88-vdW": -0.68, "RPBE": -0.43}, {"member": "CsCl-type RuSi(110)", "rev-vdW-DF2": -0.82, "r²SCAN+rVV10": -0.82, "optB88-vdW": -0.71, "RPBE": -0.39}, {"member": "HfSi(210)", "rev-vdW-DF2": -0.74, "r²SCAN+rVV10": -0.74, "optB88-vdW": -0.65, "RPBE": -0.29}, {"member": "Ir(100)", "rev-vdW-DF2": -1.9, "r²SCAN+rVV10": -2.13, "optB88-vdW": -1.83, "RPBE": -1.44}, {"member": "Ir(111)", "rev-vdW-DF2": -1.7, "r²SCAN+rVV10": -1.9, "optB88-vdW": -1.61, "RPBE": -1.22}, {"member": "Ir(211)", "note": "In DFT 1 of its 3 starts didn't stay whole, and the lowest of those became SiH* + H*, so this minimum may be a high and short-lived one, whose energy is no guide to how strongly the face binds it.", "rev-vdW-DF2": -1.9, "r²SCAN+rVV10": -2.1, "optB88-vdW": -1.83, "RPBE": -1.45}, {"member": "IrSi(011)", "note": "In DFT 1 of its 5 starts didn't stay whole, and the lowest of those became SiH* + H*, so this minimum may be a high and short-lived one, whose energy is no guide to how strongly the face binds it.", "rev-vdW-DF2": -1.35, "r²SCAN+rVV10": -1.54, "optB88-vdW": -1.22, "RPBE": -0.88}, {"member": "MnP-type RhSi(011)", "rev-vdW-DF2": -0.95, "r²SCAN+rVV10": -1.0, "optB88-vdW": -0.86, "RPBE": -0.46}, {"member": "Mo(110)", "rev-vdW-DF2": -1.81, "r²SCAN+rVV10": -2.0, "optB88-vdW": -1.67, "RPBE": -1.41}, {"member": "Mo(111)", "rev-vdW-DF2": -2.26, "r²SCAN+rVV10": -2.55, "optB88-vdW": -2.04, "RPBE": -1.82}, {"member": "Mo(321)", "note": "In DFT 1 of its 4 starts didn't stay whole, and the lowest of those became 2 H* + Si*, so this minimum may be a high and short-lived one, whose energy is no guide to how strongly the face binds it.", "rev-vdW-DF2": -2.13, "r²SCAN+rVV10": -2.37, "optB88-vdW": -1.94, "RPBE": -1.69}, {"member": "Mo₃Si(110)", "rev-vdW-DF2": -1.0, "r²SCAN+rVV10": -1.04, "optB88-vdW": -0.86, "RPBE": -0.6}, {"member": "NbSi₂(10-12)", "rev-vdW-DF2": -0.86, "r²SCAN+rVV10": -0.86, "optB88-vdW": -0.66, "RPBE": -0.47}, {"member": "Ni(111)", "rev-vdW-DF2": -1.43, "r²SCAN+rVV10": -1.48, "optB88-vdW": -1.29, "RPBE": -0.85}, {"member": "NiSi(010)", "rev-vdW-DF2": -1.14, "r²SCAN+rVV10": -1.38, "optB88-vdW": -1.03, "RPBE": -0.73}, {"member": "NiSi(111)", "rev-vdW-DF2": -0.71, "r²SCAN+rVV10": -0.79, "optB88-vdW": -0.67, "RPBE": -0.4}, {"member": "NiSi₂(111)", "rev-vdW-DF2": -0.32, "r²SCAN+rVV10": -0.38, "optB88-vdW": -0.25, "RPBE": 0.04}, {"member": "Pt(111)", "rev-vdW-DF2": -1.85, "r²SCAN+rVV10": -2.07, "optB88-vdW": -1.78, "RPBE": -1.35}, {"member": "PtSi(011)", "rev-vdW-DF2": -0.54, "r²SCAN+rVV10": -0.64, "optB88-vdW": -0.48, "RPBE": -0.11}, {"member": "Rh(111)", "note": "In DFT 2 of its 4 starts didn't stay whole, and the lowest of those became 2 H* + Si*, so this minimum may be a high and short-lived one, whose energy is no guide to how strongly the face binds it.", "rev-vdW-DF2": -1.78, "r²SCAN+rVV10": -2.01, "optB88-vdW": -1.59, "RPBE": -1.16}, {"member": "Rh(211)", "note": "In DFT 3 of its 4 starts didn't stay whole, and the lowest of those became 2 H* + Si*, so this minimum may be a high and short-lived one, whose energy is no guide to how strongly the face binds it.", "rev-vdW-DF2": -2.16, "r²SCAN+rVV10": -2.4, "optB88-vdW": -1.97, "RPBE": -1.56}, {"member": "Ru(0001)", "rev-vdW-DF2": -2.13, "r²SCAN+rVV10": -2.38, "optB88-vdW": -1.95, "RPBE": -1.6}, {"member": "Ru(10-11)", "note": "In DFT 2 of its 4 starts didn't stay whole, and the lowest of those became 2 H* + Si*, so this minimum may be a high and short-lived one, whose energy is no guide to how strongly the face binds it.", "rev-vdW-DF2": -2.2, "r²SCAN+rVV10": -2.47, "optB88-vdW": -2.03, "RPBE": -1.68}, {"member": "Ru(10-15)", "note": "In DFT 1 of its 4 starts didn't stay whole, and the lowest of those became SiH* + H*, so this minimum may be a high and short-lived one, whose energy is no guide to how strongly the face binds it.", "rev-vdW-DF2": -2.24, "r²SCAN+rVV10": -2.44, "optB88-vdW": -1.99, "RPBE": -1.61}, {"member": "ScSi(010)", "rev-vdW-DF2": -0.76, "r²SCAN+rVV10": -0.77, "optB88-vdW": -0.69, "RPBE": -0.36}, {"member": "TaSi₂(10-12)", "rev-vdW-DF2": -0.85, "r²SCAN+rVV10": -0.9, "optB88-vdW": -0.65, "RPBE": -0.4}, {"member": "TiSi(210)", "rev-vdW-DF2": -0.64, "r²SCAN+rVV10": -0.62, "optB88-vdW": -0.53, "RPBE": -0.17}, {"member": "W(110)", "rev-vdW-DF2": -1.97, "r²SCAN+rVV10": -2.27, "optB88-vdW": -1.79, "RPBE": -1.59}, {"member": "ZrSi₂(021)", "rev-vdW-DF2": -0.86, "r²SCAN+rVV10": -0.95, "optB88-vdW": -0.73, "RPBE": -0.43}, {"member": "hexagonal MoSi₂(10-11)", "note": "In DFT 1 of its 5 starts didn't stay whole, and the lowest of those became SiH* + H*, so this minimum may be a high and short-lived one, whose energy is no guide to how strongly the face binds it.", "rev-vdW-DF2": -0.8, "r²SCAN+rVV10": -0.85, "optB88-vdW": -0.61, "RPBE": -0.36}, {"member": "tetragonal MoSi₂(110)", "rev-vdW-DF2": -1.06, "r²SCAN+rVV10": -1.15, "optB88-vdW": -0.92, "RPBE": -0.6}, {"member": "tetragonal MoSi₂(112)", "rev-vdW-DF2": -0.62, "r²SCAN+rVV10": -0.69, "optB88-vdW": -0.55, "RPBE": -0.24}, {"member": "tetragonal WSi₂(112)", "rev-vdW-DF2": -0.67, "r²SCAN+rVV10": -0.78, "optB88-vdW": -0.6, "RPBE": -0.29}, {"member": "δ-Ni₂Si(100)", "rev-vdW-DF2": -1.23, "r²SCAN+rVV10": -1.43, "optB88-vdW": -1.03, "RPBE": -0.76}], "agreement": {"margin": 0.05, "all methods but RPBE": {"on_each_member's_sign": {"agree": 40, "disagree": 0}, "on_each_pair's_order": {"agree": 679, "disagree": 19, "too_close_to_tell": 82}}, "all methods": {"on_each_member's_sign": {"agree": 38, "disagree": 0, "too_close_to_tell": 2}, "on_each_pair's_order": {"agree": 666, "disagree": 22, "too_close_to_tell": 92}}, "r²SCAN+rVV10 against rev-vdW-DF2": {"on_each_member's_sign": {"agree": 40, "disagree": 0}, "on_each_pair's_order": {"agree": 704, "disagree": 11, "too_close_to_tell": 65}, "mean_difference": -0.132, "mean_absolute_difference_as_percent_of_the_mean_size": 11.3, "mean_absolute_difference_in_changes_between_members_as_percent_of_their_mean_size": 17.4}, "optB88-vdW against rev-vdW-DF2": {"on_each_member's_sign": {"agree": 40, "disagree": 0}, "on_each_pair's_order": {"agree": 700, "disagree": 1, "too_close_to_tell": 79}, "mean_difference": 0.134, "mean_absolute_difference_as_percent_of_the_mean_size": 10.8, "mean_absolute_difference_in_changes_between_members_as_percent_of_their_mean_size": 9.1}, "RPBE against rev-vdW-DF2": {"on_each_member's_sign": {"agree": 38, "disagree": 0, "too_close_to_tell": 2}, "on_each_pair's_order": {"agree": 696, "disagree": 3, "too_close_to_tell": 81}, "mean_difference": 0.453, "mean_absolute_difference_as_percent_of_the_mean_size": 36.7, "mean_absolute_difference_in_changes_between_members_as_percent_of_their_mean_size": 12.4}}}]}